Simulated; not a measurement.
{"formula": "Na3ErCl6", "space_group": "P2_1/c", "property": "lattice thermal conductivity", "of": {"temperature_K": 300}, "method": {"name": "the phonons' Boltzmann equation with three-phonon, four-phonon and isotope scattering, and wave-like tunnelling between branches, on forces from r²SCAN+rVV10", "program": "Our DFT code, phono3py 4.13 and FourPhonon 1.3, with our own scripts for the force constants", "known_error": "In our tests near 300 K, some in PBEsol, crystals that were too anharmonic for this method or had imaginary modes came out at 0.3 to 4 times the measured value."}, "notes": ["An element's sites are numbered in the order in which the structure lists them.", "Wavevectors q are in the reciprocal axes of the conventional cell.", "Our tests of these vibrations against measurement had no crystal with a partly filled 4f shell in the core.", "The remaining notes are on the crystal's structure and ground state.", "Only estimates put some other structures of this formula higher, so one may still be lower. They rest partly on a stored DFT result in VASP's r²SCAN+rVV10, shifted by a fit to the scale of our DFT code's r²SCAN+rVV10, and partly on a structure that a learned potential relaxed, and DFT didn't.", "Er is calculated as trivalent, with its 4f electrons held in the core, so their moment and levels are left out. Its PAW file is pslibrary's, regenerated with an added f projector that was set by agreement with VASP.", "The gap in r²SCAN+rVV10 is usually too narrow, but the 4f levels that are left out, above all Pr's and Tb's, can really lie inside a wide gap, and make the real one narrower still."], "caution": "Some of these results are doubtful; see the notes after them.", "structure": {"cell": {"a": 6.677, "b": 7.204, "c": 11.895, "beta": 123}, "sites": [["Na", "2a", 0, 0, 0], ["Na", "4e", 0.2083, 0.0887, 0.7428], ["Er", "2d", 0.5, 0, 0.5], ["Cl", "4e", 0.114, 0.1796, 0.4317], ["Cl", "4e", 0.254, 0.6934, 0.4217], ["Cl", "4e", 0.4051, 0.0604, 0.2589]], "relaxed_in": "r²SCAN+rVV10", "starting_structure": "a measured one from the Crystallography Open Database"}, "values": {"conductivity_W_per_m_K": null}, "ground_state": {"method": "r²SCAN+rVV10", "program": "our DFT code", "energy_above_hull_meV_per_atom": 0, "magnetic_order_without_4f_moments": "none"}, "notes_on_the_results": {"notes": ["The conductivity isn't settled, since at 300 K the calculated widths of its phonons are on average 18.8% of their frequencies, counting none as over 100%, and we trust this perturbation theory only up to 8%. Without four-phonon scattering, whose calculated rates are unsure once they are so high, the mean width would be 11.6%. The fitted force constants give no imaginary phonon.", "The solution itself came to 0.47 W/(m K), as a mean over directions. That and the figures below may be far off, and count as no values. In our tests, crystals that were too anharmonic mostly came out at 0.4 to 0.9 times their measured conductivities, but CuI at 4 times. The force constants were fitted to the forces in 70 randomly displaced supercells, with Born charges found by perturbation theory in our DFT code with r²SCAN.", "By direction, the solution came to 0.42 W/(m K) along a, 0.49 along b and 0.48 along c, and its principal values are 0.42, 0.49 and 0.50. The lowest lies 1° from a.", "The heat capacity is 1.64 MJ/(m³ K). In displacements as large as classical thermal motion's, the cubic forces are 26% of the harmonic ones. The strongest bonds set that figure, which says little of a loosely held atom. Over all the modes, most of which carry little heat, the phonons' widths are on average 18.8% of their frequencies, and would be 11.6% without four-phonon scattering. Four-phonon collisions make 33% of the scattering of those that carry the heat.", "Half of the heat is carried by phonons below 29 cm⁻¹, and nine tenths below 216, in a spectrum that reaches 300. Half is carried by free paths of over 2.4 nm, in modes that hold 0.64% of the heat capacity. Half is carried by phonons that are faster than 1.7 km/s, and half by those that live longer than 1.3 ps. These medians follow whichever modes still carry the heat, so more scattering can raise them.", "By frequency, in steps of 50 cm⁻¹ from zero, the shares of the heat are 64, 10, 10, 3, 6 and 7%. By branch, counted from the lowest at each wavevector, the first 6 carry 23, 20, 15, 3, 3 and 1%, and the other 54 together 35%.", "These are the 8 modes with the largest shares of the heat on this mesh of 315 wavevectors, each with its number of equivalent wavevectors, its frequency, speed and lifetime, and their joint share: branch 3 at q = (0, 1/7, 0), ×2, 27 cm⁻¹, 3.9 km/s, 4.8 ps, 4.9%; branch 3 at q = (0, 0, 1/5), ×2, 24 cm⁻¹, 3.5 km/s, 6.2 ps, 4.6%; branch 1 at q = (0, 0, 1/5), ×2, 11 cm⁻¹, 1.8 km/s, 22 ps, 4.5%; branch 2 at q = (0, 1/7, 1/5), ×4, 21 cm⁻¹, 2.0 km/s, 6.1 ps, 2.6%; branch 1 at q = (1/9, 0, −1/5), ×2, 11 cm⁻¹, 1.9 km/s, 11 ps, 2.3%; branch 1 at q = (1/9, 1/7, −1/5), ×4, 17 cm⁻¹, 1.9 km/s, 5.7 ps, 2.1%; branch 2 at q = (1/9, 1/7, −1/5), ×4, 18 cm⁻¹, 1.9 km/s, 5.2 ps, 2.0%; branch 2 at q = (1/9, 1/7, 0), ×4, 19 cm⁻¹, 2.1 km/s, 3.9 ps, 1.9%. The modes nearest Γ also stand for the longer waves that the mesh misses, so their shares, and those of the lowest frequencies, depend on the mesh. The four-phonon rates are sampled at random, so the lifetime and share of a mode that is scattered mostly that way can be far off.", "It would be 20% higher without four-phonon scattering, the same with one isotope of each element, and the same by relaxation times, which treat every collision as resisting the flow. Tunnelling between modes gives 66% of it, or 0.31 W/(m K), which is left out of the shares of the heat above. Our own correction for the longest sound waves, which phono3py's mesh samples poorly, gives 6% of the conductivity. In grains of 100 nm, whose walls scatter every phonon, it is 0.46 W/(m K), or 98% as much. That includes 0.31 W/(m K) of tunnelling, which was calculated again with the walls' scattering added to the modes' widths. Of the heat in those grains, tunnelling aside, half is carried below 34 cm⁻¹ and nine tenths below 235, and the lowest three branches carry 54%. With tunnelling, the conductivity within such a grain is 0.42 W/(m K) along a, 0.48 along b and 0.46 along c. Tunnelling isn't calculated again for the mean values without four-phonon scattering and with one isotope of each element, but is held at 0.31 W/(m K).", "By the fitted force constants, the lowest optical mode at Γ is 25 cm⁻¹, with 58% of its kinetic energy on Cl (32% on Cl1 and 25% on Cl2), 26% on Er and 16% on Na (13% on Na2); and the lowest mode of the waves that double the cell, at q = (0, 0, 1/2), is 26 cm⁻¹, moving the atoms mostly along a, with 47% of its kinetic energy on Cl (20% on Cl1 and 15% on Cl2), 40% on Er and 13% on Na. Under 40 cm⁻¹ the fit can be off by tens of cm⁻¹, and can hide a weak instability. A mode can be low because its atoms are heavy, so these shares needn't show which atom is held most loosely.", "At 300 K its phonons are strongly damped. Heat then also shifts their frequencies, which is left out, and can change the value by a third or more. The 4f levels of Er, which scatter phonons and hold heat in a real crystal, are left out.", "A separate calculation of its harmonic spectrum, by frozen waves, found no imaginary mode at its own wavevectors."]}, "run_times": {"this_property": ["Drawing of randomly displaced supercells: 2 s on 4 vCPUs (AMD EPYC).", "Our DFT code, r²SCAN+rVV10 single point, 74 runs: from 6 s (60 atoms, 2 k-points) to 30 s (100 atoms, 6 k-points) on 16 vCPUs (AMD EPYC), summing to 16 min.", "Our DFT code, r²SCAN DFPT permittivity and Born charges with their ground state (20 atoms, 24 k-points, 96-point k-mesh for the field's response in a reduced basis): 2.1 min on 16 vCPUs (AMD EPYC).", "phono3py and FourPhonon, phonon Boltzmann transport with three-phonon scattering and randomly sampled four-phonon processes, after a fit of force constants to given forces (20 atoms, 315 three-phonon q-points): 5.0 min on 16 vCPUs (Intel Xeon).", "Together these used 6.3 vCPU-hours."]}}